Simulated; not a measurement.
{"formula": "Ag2Al2TeS3", "space_group": "C2", "property": "surface energy and band edges", "of": {"face": "(2 0 -1)", "terminations": ["S, with Al at 0.34 Å beneath it as cut", "Ag, with S at 0.45 Å beneath it as cut"]}, "method": {"name": "r²SCAN on a slab, with HSE06 for the band edges that are marked so", "program": "dft", "known_error": "In our tests on ten faces, ionisation energies were on average 0.4 eV off in HSE06 and 0.8 in r²SCAN, and up to 1.1 and 1.7 too low (MgO), and seven faces' affinities 0.3 and 0.4 eV off on average, and up to 0.9 and 1.2; the surface energy is untested."}, "notes": ["The cut breaks 5.5 Ag–S (2.61 Å), 2.8 Ag–Te (2.79 Å) and 2.8 Al–S (2.27 Å) bonds per nm², for the two new faces together.", "The slab's two sides differ, so its energy and stress are their means, and any pair of numbers is in the order of the terminations.", "The slab is bare and stoichiometric. A learned potential (PET-OMat) chose its cut and starting positions, from which r²SCAN relaxed it, with its middle held. A reconstruction may have been missed.", "The values leave out spin–orbit coupling.", "The remaining notes are on the crystal's structure and ground state.", "r²SCAN puts Cu's and Ag's filled d levels too high, so such a compound's gap is typically 0.6 to 1.1 eV too narrow, and can close."], "caution": "Some of these results are doubtful; see the notes after them.", "values": {"mean_surface_energy_J_per_m2": 0.44, "ionisation_energy_eV": [6.13, 5.86], "electron_affinity_eV": [4.06, 3.79], "ionisation_energy_hse06_eV": [6.53, 6.24], "electron_affinity_hse06_eV": [3.93, 3.64], "mean_tensile_surface_stress_averaged_over_directions_N_per_m": -0.3, "outer_atoms_move_out_from_slab_middle_A": [{"S": -0.17}, {"Ag": -0.77}]}, "structure": {"cell": {"a": 12.043, "b": 5.796, "c": 6.028, "beta": 117.45}, "sites": [["Ag", "4c", 0.1412, 0, 0.8708], ["Al", "4c", 0.1313, 0.544, 0.3967], ["Te", "2a", 0, 0.3008, 0], ["S", "2b", 0, 0.7446, 0.5], ["S", "4c", 0.2496, 0.2874, 0.6989]], "relaxed_in": "r²SCAN", "starting_structure": "a calculated one from the Open Quantum Materials Database", "slab": {"atoms": 32, "thickness_A": 20.6, "surface_cell": {"a": 5.8, "b": 6.89, "gamma": 65.1}}}, "ground_state": {"method": "r²SCAN", "program": "dft", "energy_above_hull_meV_per_atom": 49, "magnetic_order": "none"}, "notes_on_the_results": {"notes": ["Relaxing moves Ag atoms by up to 1.2 Å, so the values are of a face that has rearranged, and may no longer end as it was cut."]}, "run_times": {"this_property": ["The learned potential PET-OMat, first guess at the structure, which DFT may not use (8 atoms): 8 s on 4 vCPUs (Intel Xeon).", "The learned potential PET-OMat, screening and relaxations of candidate slabs, 3 runs (at most 128 atoms): from 53 s (1 face) to 8.1 min (15 faces) on 16 vCPUs (AMD EPYC), summing to 12 min.", "r²SCAN single point, 12 runs (12 k-points, cell with vacuum): from 11 s (24 atoms) to 18 s (32 atoms) on 16 vCPUs (AMD EPYC), summing to 3.0 min.", "r²SCAN single point, 7 runs: from 11 s (8 atoms, 60 k-points) to 22 s (24 atoms, 6 k-points, cell with vacuum) on 4 vCPUs (AMD EPYC), summing to 1.8 min.", "r²SCAN relaxation in a fixed cell, 8 runs (9 k-points, cell with vacuum): from 15 s (24 atoms, 5 steps) to 31 s (32 atoms, 5 steps) on 16 vCPUs (AMD EPYC), summing to 2.9 min.", "r²SCAN single point with band energies, 4 runs (32 atoms, 12 k-points, cell with vacuum): from 40 s (bands at 20 k-points) to 50 s (bands at 29 k-points) on 16 vCPUs (AMD EPYC), summing to 3.1 min.", "r²SCAN single point with band energies, 2 runs (8 atoms, bands at 1 k-point): 9 s (60 k-points) and 9 s (48 k-points) on 4 vCPUs (AMD EPYC).", "HSE06 single point with band energies (8 atoms, 60 k-points, bands at 3 k-points): 30 s on 16 vCPUs (AMD EPYC).", "HSE06 single point, 4 runs (24 atoms, cell with vacuum): from 27 s (4 k-points) to 36 s (6 k-points) on 16 vCPUs (AMD EPYC), summing to 2.0 min.", "Together these used 6.3 vCPU-hours.", "These runs were for 4 cuts of its faces together."]}}